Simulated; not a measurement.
{"formula": "Cs2YGaI6", "space_group": "Fm-3m", "property": "relaxed structure and formation energy", "method": {"name": "r²SCAN+rVV10", "program": "our DFT code"}, "notes": ["A learned potential took the relaxation's first steps, and DFT finished it. No distortion of lower symmetry was looked for, except any that an order of spins or orbitals brings, so the crystal may be unstable against one.", "The values with spin–orbit coupling rest on a further run, with no atom moved. All the others leave it out. In our tests on six compounds, our DFT code and VASP differed by 0.01 eV per atom on average in the coupling's effect on the formation energy.", "The hull is built from a list of measured and predicted phases of these elements, in the same method. Most of those were relaxed by a learned potential and then loosely by DFT, which in a few left the potential's cell as it was.", "In our tests the cohesive energies of 22 transition metals missed by 0.4 eV per atom on average, and a compound carries its elements' errors in proportion.", "Our list of phases has no other structure of this formula, so none was compared.", "The gap of a halide in r²SCAN+rVV10 is typically 25 to 35% too narrow, by our tests."], "values": {"formation_energy_eV_per_atom": -1.432, "energy_above_hull_meV_per_atom": 57, "cohesive_energy_eV_per_atom": 3.2, "band_gap_eV": 2.77, "gap_is_direct": true, "least_direct_gap_eV": 2.77, "density_g_per_cm3": 4.32, "volume_Å3_per_atom": 45.6, "magnetic_order": "none", "formation_energy_with_spin_orbit_eV_per_atom": -1.416, "band_gap_with_spin_orbit_eV": 2.7, "least_direct_gap_with_spin_orbit_eV": 2.7, "dimensions_of_bonding": 3, "is_polar": false, "nearest_neighbours_Å": {"Y–I": 3.0, "Ga–I": 3.11, "Cs–I": 4.32}, "neighbours": {"Cs": "12 I at 4.32 Å [CsI₁₂ cuboctahedron]", "Y": "6 I at 3.00 Å [YI₆ octahedron]", "Ga": "6 I at 3.11 Å [GaI₆ octahedron]", "I": "1 Y at 3.00 Å, 1 Ga at 3.11 Å and 4 Cs at 4.32 Å"}, "lowest_mixture_of_other_formulas": [{"formula": "Cs3Y2I9", "space_group": "R-3c", "share_of_atoms": 0.7, "formation_energy_eV_per_atom": -1.732, "structure_is_by_analogy": true}, {"formula": "CsGaI3", "space_group": "P2_1/c", "share_of_atoms": 0.25, "formation_energy_eV_per_atom": -1.104, "structure_is_from": "Alexandria"}, {"formula": "Ga", "share_of_atoms": 0.05}], "energy_above_that_mixture_meV_per_atom": 57}, "structure": {"cell": {"a": 12.218}, "sites": [["Cs", "8c", 0.25, 0.25, 0.25], ["Y", "4a", 0, 0, 0], ["Ga", "4b", 0.5, 0.5, 0.5], ["I", "24e", 0.2454, 0, 0]], "relaxed_in": "r²SCAN+rVV10", "before_relaxation": {"source": "a calculated one from the Alexandria database", "space_group": "Fm-3m", "cell": {"a": 12.492}, "sites": [["Cs", "8c", 0.25, 0.25, 0.25], ["Y", "4a", 0, 0, 0], ["Ga", "4b", 0.5, 0.5, 0.5], ["I", "24e", 0.2428, 0, 0]]}}, "notes_on_the_results": {"notes": ["Through its 6 I, Y shares corners with 6 Ga. Through its 6 I, Ga shares corners with 6 Y. That count leaves out Cs.", "The formation energy is relative to bcc Cs, hcp Y (ferromagnetic in r²SCAN+rVV10, unlike the real metal; the moments lower that metal by about 40 meV per Y atom), α-Ga and solid I₂.", "The Cs₃Y₂I₉ in the mixture lies 2 meV per atom below a measured form, which is in space group P6_3/mmc (COD 4344299).", "No moments survive from a start with parallel spins.", "The band gap is direct, at L."], "on_the_method": {"known_error": "On compounds with a large volume per atom in our tests, it missed measured formation enthalpies by 0.06 eV per atom and volumes by 1.7% on average. Its competing phases and elements may have used any of our builds. Put on one zero, their energies agreed within 0.13 meV per atom in nine of ten, but about one magnetic run in fifty ended in another state."}}, "run_times": {"relaxation_and_ground_state": ["The learned potential PET-MAD, first guess at the structure, which DFT may not use (10 atoms): 16 s on 4 vCPUs (AMD EPYC).", "Our DFT code, r²SCAN+rVV10 single point, 2 runs (10 atoms): 10 s (16 k-points) and 14 s (3×3×3 k-mesh, spin-polarised) on 4 vCPUs (Intel Xeon).", "Our DFT code, r²SCAN+rVV10 relaxation (10 atoms, 3×3×3 k-mesh, 5 steps): 29 s on 4 vCPUs (Intel Xeon).", "Our DFT code, r²SCAN+rVV10 relaxation (10 atoms, 5×5×5 k-mesh, 2 steps): 8 s on 16 vCPUs (Intel Xeon).", "Our DFT code, r²SCAN+rVV10 single point with band energies, 2 runs (10 atoms, 3×3×3 k-mesh): 19 s (bands at 12 k-points) and 22 s (bands at 22 k-points) on 4 vCPUs (Intel Xeon).", "Our DFT code, r²SCAN+rVV10+SOC single point with band energies (10 atoms, 16 k-points, bands at 8 k-points): 10 s on 16 vCPUs (Intel Xeon).", "Together these used 12 vCPU-minutes."]}}